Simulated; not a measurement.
{"formula": "Cu2MgSiTe3S", "space_group": "Cm", "property": "Seebeck coefficient against doping and temperature", "of": {"carriers": "holes"}, "method": {"name": "Boltzmann equation at a constant relaxation time, on r²SCAN's bands with spin–orbit coupling and without rVV10", "program": "The DFT code and BoltzTraP2 26.3.1", "known_error": "In our only tests with gaps over 1 eV in r²SCAN, on three oxides and TiCoSb, whose gaps reach 2.2 eV, it fell short of all 14 measured coefficients, typically by a third."}, "notes": ["BoltzTraP2 interpolated the bands from 361 k-points that symmetry leaves distinct, and misses further points near the edges by about 1 meV.", "Each mass is that of one parabolic band with as many holes and the same conductivity or Seebeck coefficient.", "The values without an axis are for grains of all orientations side by side. In so low a symmetry the axes are the conductivity's principal ones, which are found anew at each doping and temperature.", "While one sign of carrier conducts, the coefficient depends on how the relaxation time changes with energy, and not on its length. The second set of values has scattering in proportion to the density of states, which in doped crystals missed measurements by more, nearly always falling short, and sometimes had the wrong sign.", "Doping only moves the Fermi level in the static crystal's bands, which is crude at 10²¹ per cm³. Phonon drag and polarons are left out, and whether the crystal can be so doped or so heated isn't calculated.", "The remaining notes are on the crystal's structure and ground state.", "r²SCAN+rVV10 puts Cu's and Ag's filled d levels too high, so such a compound's gap is typically 0.6 to 1.1 eV too narrow, and can close."], "caution": "Some of these results are doubtful; see the notes after them.", "structure": {"cell": {"a": 8.384, "b": 8.391, "c": 6.968, "beta": 125.8}, "sites": [["Cu", "4b", 0, 0.225, 0], ["Mg", "2a", 0.4545, 0, 0.4455], ["Si", "2a", 0.0048, 0, 0.4664], ["Te", "2a", 0.6314, 0, 0.2041], ["Te", "4b", 0.1253, 0.2365, 0.7413], ["S", "2a", 0.0916, 0, 0.2256]], "relaxed_in": "r²SCAN+rVV10", "starting_structure": "a calculated one from the Open Quantum Materials Database"}, "values": {"net_doping_per_cm3": [1e+18, 1e+19, 1e+20, 1e+21], "seebeck_coefficient_microvolt_per_K": {"300 K": [442, 255, 125, 62], "600 K": [599, 404, 232, 116], "900 K": [677, 497, 309, 154]}, "seebeck_coefficient_with_scattering_by_density_of_states_microvolt_per_K": {"300 K": [347, 163, 40, 1], "600 K": [472, 278, 110, 22], "900 K": [526, 360, 176, 51]}, "seebeck_coefficient_by_axis_microvolt_per_K": {"best conducting": {"300 K": [432, 244, 109, 66], "600 K": [581, 386, 217, 117], "900 K": [667, 484, 298, 152]}, "second": {"300 K": [458, 272, 141, 51], "600 K": [615, 420, 240, 126], "900 K": [675, 497, 305, 172]}, "third": {"300 K": [463, 279, 158, 64], "600 K": [640, 444, 265, 100], "900 K": [703, 530, 338, 141]}}, "conductivity_over_relaxation_time_1e18_per_ohm_m_s": {"300 K": [0.051, 0.49, 4.0, 30], "600 K": [0.039, 0.38, 3.5, 27], "900 K": [0.032, 0.31, 3.0, 25]}, "conductivity_over_relaxation_time_by_axis_1e18_per_ohm_m_s": {"best conducting": {"300 K": [0.1, 0.96, 7.1, 45], "600 K": [0.068, 0.67, 5.9, 42], "900 K": [0.052, 0.51, 4.8, 38]}, "second": {"300 K": [0.031, 0.3, 2.8, 22], "600 K": [0.027, 0.27, 2.6, 20], "900 K": [0.023, 0.23, 2.2, 19]}, "third": {"300 K": [0.021, 0.2, 2.0, 22], "600 K": [0.021, 0.21, 2.1, 20], "900 K": [0.021, 0.2, 2.0, 17]}}, "undoped_seebeck_coefficient_microvolt_per_K": {"600 K": -212, "900 K": -122}, "undoped_seebeck_coefficient_with_scattering_by_density_of_states_microvolt_per_K": {"600 K": -473, "900 K": -352}, "undoped_seebeck_coefficient_by_axis_microvolt_per_K": {"best conducting": {"600 K": -54, "900 K": -71}, "second": {"600 K": -241, "900 K": -244}, "third": {"600 K": -479, "900 K": -94}}, "undoped_conductivity_over_relaxation_time_1e18_per_ohm_m_s": {"600 K": 8e-05, "900 K": 0.0064}, "undoped_conductivity_over_relaxation_time_by_axis_1e18_per_ohm_m_s": {"best conducting": {"600 K": 0.00011, "900 K": 0.0093}, "second": {"600 K": 6.4e-05, "900 K": 0.005}, "third": {"600 K": 6.1e-05, "900 K": 0.0048}}, "undoped_carriers_of_each_sign_per_cm3": {"600 K": 820000000000000.0, "900 K": 8.3e+16}, "fermi_level_below_the_valence_band_top_eV": {"300 K": [-0.06, 0.0, 0.09, 0.27], "600 K": [-0.21, -0.09, 0.05, 0.24], "900 K": [-0.39, -0.21, -0.02, 0.2]}, "conductivity_mass_in_electron_masses": {"300 K": [0.55, 0.58, 0.71, 0.95], "600 K": [0.73, 0.74, 0.8, 1.0], "900 K": [0.9, 0.91, 0.94, 1.1]}, "seebeck_mass_in_electron_masses": {"300 K": [0.67, 0.71, 1.0, 2.1], "600 K": [1.1, 1.2, 1.4, 2.1], "900 K": [1.6, 1.6, 1.7, 2.1]}, "highest_power_factor_over_relaxation_time_1e10_W_per_m_K2_s": {"300 K": 11, "600 K": 37, "900 K": 59}, "doping_at_that_power_factor_per_cm3": {"300 K": 1e+21, "600 K": 1e+21, "900 K": 1e+21}, "seebeck_coefficient_at_that_power_factor_microvolt_per_K": {"300 K": 62, "600 K": 116, "900 K": 154}, "with_a_coefficient_of_at_least_100_microvolt_per_K": {"highest_power_factor_over_relaxation_time_1e10_W_per_m_K2_s": {"300 K": 8.0}, "doping_at_that_power_factor_per_cm3": {"300 K": 2e+20}, "seebeck_coefficient_at_that_power_factor_microvolt_per_K": {"300 K": 101}}, "gap_of_these_bands_eV": 1.12}, "ground_state": {"method": "r²SCAN+rVV10", "program": "dft", "energy_above_hull_meV_per_atom": 87, "magnetic_order": "none"}, "notes_on_the_results": {"notes": ["The undoped crystal's own electrons and holes change the coefficient by 10 μV/K or more up to 10¹⁸ per cm³ at 900 K, and the second set's often at heavier doping and lower temperature too. Those values hang on the gap, and on giving electrons and holes the same relaxation time. r²SCAN usually makes a gap too narrow. HSE06 gives these bands a gap of 1.62 eV.", "The bands have a gap of 1.12 eV, against a gap of 1.20 eV without spin–orbit coupling.", "Within 0.3 eV of their top, the valence bands have maxima at Γ (one valley), at Γ (one valley, 0.11 eV lower) and at the zone-boundary point k = (1, 0, −0.5) (one valley, 0.12 eV lower). Here k is in the reciprocal axes of the conventional cell. Valleys with a barrier of under 15 meV between them count as one.", "The undoped values hang on the gap, and the coefficient above all on the assumption that electrons and holes have the same relaxation time. At 600 and 900 K they hold only for a perfect crystal, since a real one's defects can outnumber so few carriers. At 600 K the coefficient can be tens of μV/K off, since the sums count no state over 18 kT from the Fermi level. At 300 K the gap is too wide for the sums to give them.", "The highest power factor is sought among the dopings of 10¹⁷ to 10²¹ per cm³ that give the coefficient the carriers' own sign, and leave the Fermi level within 0.5 eV of the gap. At 300, 600 and 900 K it is still rising at one of those limits. At 300 K its coefficient is under 100 μV/K in size, so the carriers' own conduction of heat would leave a poor thermoelectric."]}, "run_times": {"this_property": ["r²SCAN single point, 2 runs (8 atoms): 10 s (60 k-points) and 24 s (200 k-points) on 4 vCPUs (AMD EPYC).", "r²SCAN single point with band energies, 2 runs (8 atoms, 60 k-points): 10 s (bands at 21 k-points) and 30 s (bands at 106 k-points) on 4 vCPUs (AMD EPYC).", "r²SCAN+SOC single point with band energies, 4 runs (8 atoms, 60 k-points): from 13 s (bands at 5 k-points) to 64 s (bands at 197 k-points) on 16 vCPUs (AMD EPYC), summing to 2.3 min.", "BoltzTraP2, band interpolation and Boltzmann transport (8 atoms, 16 bands, 361 irreducible k-points): 22 s on 4 vCPUs (Intel Xeon).", "BoltzTraP2, band interpolation and search for valleys (8 atoms, 16 bands, 361 irreducible k-points): 15 s on 4 vCPUs (Intel Xeon).", "Together these used 44 vCPU-minutes."]}}